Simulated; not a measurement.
{"formula": "ZrNb2Ga2", "space_group": "P4/mbm", "property": "Bader charges", "method": {"name": "r²SCAN, with Bader's analysis of the density", "program": "our DFT code", "known_error": "In our tests on over 100 crystals, our DFT code's and VASP's mean charges of an element differed by 0.01 e in the median, and by about 0.3 e at most, in perchlorates, where our DFT code's match a calculation with all the electrons."}, "notes": ["A Bader charge is not an oxidation state: in a salt it's usually smaller, and in an alloy it also counts how the atoms share the space.", "Our own script averages the atoms' charges, and gives any maximum of the density on a bond between two like atoms of a non-metal or metalloid to those atoms.", "Electrons between the atoms, as in an electride, count as an atom's unless the density has a maximum there."], "values": {"mean_charges_e": {"Zr": 1.16, "Nb": 0.52, "Ga": -1.09}, "mean_basin_volumes_Å3": {"Zr": 16.0, "Nb": 17.9, "Ga": 18.1}}, "structure": {"cell": {"a": 7.103, "c": 3.497}, "sites": [["Zr", "2a", 0, 0, 0], ["Nb", "4h", 0.1748, 0.6748, 0.5], ["Ga", "4g", 0.3765, 0.8765, 0]], "relaxed_in": "r²SCAN", "starting_structure": "a calculated one from the Open Quantum Materials Database"}, "ground_state": {"method": "r²SCAN", "program": "our DFT code", "energy_above_hull_meV_per_atom": 51, "magnetic_order": "none"}, "run_times": {"this_property": ["Our DFT code, r²SCAN single point with Bader charges (10 atoms, 504 k-points): 28 s on 4 vCPUs (AMD EPYC)."]}}